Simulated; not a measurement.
{"formula": "TaNi15Sb4", "space_group": "P4/mmm", "property": "orbital make-up of the electronic states", "method": {"name": "r²SCAN, with Löwdin's projections of the states", "program": "our DFT code", "known_error": "In our tests on 61 crystals, our DFT code and VASP agreed within 0.05 eV on a centre and 1 point on a share nine times in ten, but another choice of orbitals often changes a share by 10 to 60% of itself, and typically moves a centre by 0.1 eV, or by 0.3 for an early metal's d and 0.7 for a metal's p."}, "notes": ["Our DFT code projects the states on free atoms' orbitals, made orthogonal by Löwdin's method, and our own script averages over energy, so counts and shares are approximate.", "A shell's centre is the mean energy of the middle 80% of its filled states, over all its element's atoms, and its marks are the means around their 10% and 90% points. Its count includes its share of the bonds, so a formally empty shell has one too.", "Energies are from the Fermi level, and states are counted down to −12 eV, or −17 for Ta 5d, Sb 5s and Sb 5p. A shell may have gaps between its marks, so its centre is a mean and needn't be a level. Weight in a distant band can pull a mark far out, and the centre too.", "Densities of states are of both spins, and are converged to about 5%, except beside narrow peaks and in dips. Those at the Fermi level are averaged over about 0.1 eV, so beside a steep edge they take in its tail.", "The rest of the states lies in shells that aren't named, such as most elements' outer s, or in no orbital, as between the atoms. Most metals' empty p shells aren't projected on, so their neighbours' counts and shares take in part of that weight.", "These states are calculated without spin–orbit coupling, which would split Sb 5p and Ta 5d."], "caution": "The crystal's structure or ground state is in some doubt; see the notes after the results.", "values": {"filled_shells": {"Ta 5d": {"electrons_per_atom": 4.1, "centre_eV": -3.85, "lower_mark_eV": -5.7, "upper_mark_eV": -1.7}, "Ni 3d": {"electrons_per_atom": 8.9, "centre_eV": -2.17, "lower_mark_eV": -4.0, "upper_mark_eV": -0.9}, "Sb 5s": {"electrons_per_atom": 1.6, "centre_eV": -11.11, "lower_mark_eV": -12.8, "upper_mark_eV": -4.8}, "Sb 5p": {"electrons_per_atom": 3.6, "centre_eV": -5.43, "lower_mark_eV": -7.6, "upper_mark_eV": -2.2}}, "states_at_the_fermi_level_per_eV_per_atom": 0.68, "mean_states_per_eV_per_atom_in_ranges_from_the_fermi_level": {"−1.5 to 0 eV": 1.44, "−0.3 to 0 eV": 0.69, "0 to 0.3 eV": 0.75, "0 to 1.5 eV": 0.54}, "shares_at_the_fermi_level_percent": {"Ni 3d": 76, "Sb 5p": 15, "Ta 5d": 3, "Sb 5s": 1, "the rest": 5}, "states_at_the_fermi_level_per_eV_per_atom_of_its_element": {"Ta 5d": 0.41, "Ni 3d": 0.69, "Sb 5s": 0.023, "Sb 5p": 0.5}}, "structure": {"cell": {"a": 3.68, "c": 18.449}, "sites": [["Ta", "1a", 0, 0, 0], ["Ni", "1c", 0.5, 0.5, 0], ["Ni", "2e", 0, 0.5, 0.5], ["Ni", "2h", 0.5, 0.5, 0.1973], ["Ni", "2h", 0.5, 0.5, 0.3995], ["Ni", "4i", 0, 0.5, 0.0954], ["Ni", "4i", 0, 0.5, 0.2987], ["Sb", "2g", 0, 0, 0.199], ["Sb", "2g", 0, 0, 0.3994]], "relaxed_in": "r²SCAN", "starting_structure": "a calculated one from the Alexandria database"}, "ground_state": {"method": "r²SCAN", "program": "our DFT code", "energy_above_hull_meV_per_atom": 36, "magnetic_order": "ferromagnetic", "kind_of_order_is_decided_in_this_method": false}, "notes_on_the_results": {"notes": ["Within 1.5 eV of the Fermi level the density of states, per eV and atom and averaged over about 0.1 eV, is highest (3.21) at −1.40 eV. Within 1.5 eV of the Fermi level it is lowest (0.34) at +1.40 eV.", "The remaining notes are on the crystal's structure and ground state.", "The magnetic order is undecided, since the lowest states are too close to rank with confidence. DFT often gives a metal weak moments that the real one lacks, so this one's may not be real."]}, "run_times": {"this_property": ["Our DFT code, r²SCAN single point with density of states (20 atoms, 300 k-points, 1,296-point k-mesh for the density of states, spin-polarised): 4.2 min on 16 vCPUs (Intel Xeon)."]}}